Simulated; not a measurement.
{"formula": "KCuPu2Te4", "space_group": "Cmcm", "property": "Bader charges", "method": {"name": "r²SCAN+rVV10, with Bader's analysis of the density", "program": "our DFT code", "known_error": "In our tests on over 100 crystals, our DFT code's and VASP's mean charges of an element differed by 0.01 e in the median, and by about 0.3 e at most, in perchlorates, where our DFT code's match a calculation with all the electrons."}, "notes": ["Sites are numbered by element in the order of the structure's list, and are given only where an element's atoms differ by 0.05 e or more.", "A Bader charge is not an oxidation state: in a salt it's usually smaller, and in an alloy it also counts how the atoms share the space.", "Our own script averages the atoms' charges, and gives any maximum of the density on a bond between two like atoms of a non-metal or metalloid to those atoms.", "The values leave out spin–orbit coupling.", "The remaining notes are on the crystal's structure and ground state.", "A partly filled 5f shell has several states in r²SCAN, and a calculation can end in one that is up to 0.1 eV per atom above the lowest, with another gap and another ranking of the magnetic orders.", "r²SCAN+rVV10 can choose the wrong magnetic order, or give one to a crystal that really has none."], "caution": "The crystal's structure or ground state is in some doubt; see the notes after the results.", "values": {"mean_charges_e": {"K": 0.81, "Cu": 0.18, "Pu": 1.58, "Te": -1.04}, "charges_of_unlike_sites_e": {"Te1": -1.16, "Te2": -0.92, "Te3": -1.03}, "mean_basin_volumes_Å3": {"K": 22.0, "Cu": 16.4, "Pu": 23.0, "Te": 43.3}}, "structure": {"cell": {"a": 4.406, "b": 15.311, "c": 15.277}, "sites": [["K", "4c", 0, 0.1116, 0.25], ["Cu", "4c", 0, 0.8433, 0.25], ["Pu", "8f", 0, 0.3658, 0.0625], ["Te", "4a", 0, 0, 0], ["Te", "4c", 0, 0.4384, 0.25], ["Te", "8f", 0, 0.2659, 0.6174]], "relaxed_in": "r²SCAN+rVV10", "starting_structure": "a calculated one from the Alexandria database"}, "ground_state": {"method": "r²SCAN+rVV10", "program": "our DFT code", "energy_above_hull_meV_per_atom": 9, "magnetic_order": "antiferromagnetic", "kind_of_order_is_decided_in_this_method": false}, "notes_on_the_results": {"notes": ["The remaining notes are on the crystal's structure and ground state.", "The ground state's moments on plutonium are the spins alone, without the orbital moments that spin–orbit coupling brings. The real moments on plutonium, and their order, may be quite different, or they may vanish.", "The magnetic order is undecided, since the lowest states are too close to rank with confidence.", "In r²SCAN+rVV10, a gap as narrow as this crystal's is often half the real one, or less."]}, "run_times": {"this_property": ["Our DFT code, r²SCAN+rVV10 single point with Bader charges (16 atoms, 80 k-points, spin-polarised): 6.3 min on 16 vCPUs (Intel Xeon)."]}}